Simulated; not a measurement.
{"formula": "Mg3Zn8Sn", "space_group": "P3m1", "property": "Bader charges", "method": {"name": "r²SCAN, with Bader's analysis of the density", "program": "our DFT code", "known_error": "In our tests on over 100 crystals, our DFT code's and VASP's mean charges of an element differed by 0.01 e in the median, and by about 0.3 e at most, in perchlorates, where our DFT code's match a calculation with all the electrons."}, "notes": ["Sites are numbered by element in the order of the structure's list, and are given only where an element's atoms differ by 0.05 e or more.", "A Bader charge is not an oxidation state: in a salt it's usually smaller, and in an alloy it also counts how the atoms share the space.", "Our own script averages the atoms' charges, and gives any maximum of the density on a bond between two like atoms of a non-metal or metalloid to those atoms.", "Electrons between the atoms, as in an electride, count as an atom's unless the density has a maximum there.", "The values leave out spin–orbit coupling.", "The remaining notes are on the crystal's structure and ground state.", "r²SCAN puts grey tin, the reference for Sn, about 0.1 eV per atom too far below white tin, the metal (against the real difference in Mehl et al., arXiv:2010.07168). So a metal's formation energy can be about 0.1 eV too high for each Sn atom, as our fit to measured intermetallics also finds, with a wide scatter. That changes its energy above the hull only where elemental Sn is a competing phase."], "structure": {"cell": {"a": 5.186, "c": 8.588}, "sites": [["Mg", "1a", 0, 0, 0], ["Mg", "1a", 0, 0, 0.3653], ["Mg", "1b", "1/3", "2/3", 0.4911], ["Zn", "1c", "2/3", "1/3", 0.4354], ["Zn", "1c", "2/3", "1/3", 0.9347], ["Zn", "3d", 0.4983, 0.5017, 0.1875], ["Zn", "3d", 0.8366, 0.1634, 0.6758], ["Sn", "1b", "1/3", "2/3", 0.8675]], "relaxed_in": "r²SCAN", "starting_structure": "a calculated one from the Alexandria database"}, "values": {"mean_charges_e": {"Mg": 1.56, "Zn": -0.55, "Sn": -0.31}, "charges_of_unlike_sites_e": {"Zn1": -0.84, "Zn2": -0.4, "Zn3": -0.62, "Zn4": -0.43}, "mean_basin_volumes_Å3": {"Mg": 6.7, "Zn": 19.2, "Sn": 26.1}}, "ground_state": {"method": "r²SCAN", "program": "our DFT code", "energy_above_hull_meV_per_atom": 56, "magnetic_order": "none"}, "run_times": {"this_property": ["Our DFT code, r²SCAN single point with Bader charges (12 atoms, 576 k-points): 37 s on 4 vCPUs (AMD EPYC)."]}}